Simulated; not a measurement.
{"formula": "MgZn3Se4", "space_group": "I-42m", "property": "spin–orbit splittings at the band edges", "method": {"name": "r²SCAN with spin–orbit coupling", "program": "dft", "known_error": "In our tests on 11 semiconductors with no atom heavier than tellurium, r²SCAN's split-off energies were typically 5% under the measured ones (in Carrier and Wei, arXiv:cond-mat/0403409), while its gaps are usually too narrow, and its spin splittings have had only one test against measurement (Sakano et al., arXiv:1205.3005)."}, "notes": ["The bands, and so the gap, were made self-consistent with spin–orbit coupling, with no atom moved.", "The remaining notes are on the crystal's structure and ground state.", "The gap in r²SCAN is typically 20 to 30% too narrow, by our tests."], "structure": {"cell": {"a": 5.739, "c": 11.465}, "sites": [["Mg", "2a", 0, 0, 0], ["Zn", "2b", 0, 0, 0.5], ["Zn", "4d", 0, 0.5, 0.25], ["Se", "8i", 0.2422, 0.2422, 0.3718]], "relaxed_in": "r²SCAN", "starting_structure": "a calculated one from the Alexandria database"}, "values": {"r²SCAN_gap_without_the_coupling_eV": 2.18, "r²SCAN_gap_with_the_coupling_eV": 2.06, "valence_top_at": "Γ", "conduction_bottom_at": "Γ", "valence_split_off_energy_eV": 0.37, "valence_spin_splitting_meV": 0, "conduction_spin_splitting_meV": 0, "conduction_spin_splitting_coefficient_α_eV_Å": "under 0.05"}, "ground_state": {"method": "r²SCAN", "program": "dft", "energy_above_hull_meV_per_atom": 11, "magnetic_order": "none"}, "notes_on_the_results": {"notes": ["Without the coupling, the valence edge at Γ has three levels within 1.1 meV. With it, the second pair of levels there lies under 1 meV lower than the first, and the third 371 meV lower. That fits one threefold level which the crystal field has split, with a split-off energy of 370 meV, though the levels' orbitals weren't examined.", "Without the coupling, the conduction edge isn't a threefold level that lies clear of the other bands, so it gets no split-off energy.", "Spins at the valence edge: the band's two branches lie within 1 meV of each other. At Γ the level is fourfold, or nearly, so no one Rashba coefficient describes it.", "Spins at the conduction edge: the band's two branches lie within 1 meV of each other. Near Γ they have no splitting that is linear in k, or one with a coefficient under 0.05 eV Å."]}, "run_times": {"this_property": ["r²SCAN+SOC single point with band energies (8 atoms, 75 k-points, with a search for the band edges): 29 s on 16 vCPUs (AMD EPYC)."]}}